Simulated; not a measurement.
{"formula": "RuP4", "space_group": "P2_1/c", "property": "vacancy", "of": {"defect": "Ru vacancy", "charge": 0}, "method": {"name": "r²SCAN supercell, relaxed in a fixed cell", "program": "dft", "known_error": "In 25 pure metals the vacancy's energy was 0.3 eV from the measured one on average and up to 1.1 eV off, and five vacancies other than O's in compounds with a gap were 0.2 to 1.1 eV too low; no alloy or metallic compound was checked, and of magnetic compounds only two oxides, whose O vacancies were 0.3 and 0.9 eV too high."}, "notes": ["It is in a supercell of 80 atoms that repeats every 10.8 Å.", "In the compound the chemical potential of Ru is at most its element's, and wherever it is lower, the vacancy costs less by as much.", "Only the neutral defect was calculated, though in a crystal with a gap a charged one may cost less."], "caution": "The crystal's structure or ground state is in some doubt; see the notes after the results.", "structure": {"cell": {"a": 4.703, "b": 4.691, "c": 7.122, "beta": 99.49}, "sites": [["Ru", "2a", 0, 0, 0], ["P", "4e", 0.2151, 0.1911, 0.7485], ["P", "4e", 0.3797, 0.6493, 0.0888]], "relaxed_in": "r²SCAN", "starting_structure": "a calculated one from the Materials Project"}, "values": {"formation_energy_with_its_atom_put_in_its_element_eV": 4.44, "the_same_with_no_atom_moved_eV": 4.85, "element_as": "hcp Ru (space group P6_3/mmc)", "change_of_net_moment_muB": 0.0}, "ground_state": {"method": "r²SCAN", "program": "dft", "energy_above_hull_meV_per_atom": 17, "magnetic_order": "none"}, "notes_on_the_results": {"notes": ["Relaxing moves the nearest atoms: 6 P by up to 0.13 Å outwards.", "The crystal's gap in r²SCAN is 0.96 eV, and the vacancy leaves 2.0 empty states in it, about 0.3 eV above the valence band.", "A learned potential (PET-OMat) gave DFT its first guess, and found no other low minimum by pushing the atoms around this vacancy. Nine further starting structures for DFT had a new bond or two between the vacancy's anions, or one anion moved into the empty site. One of the first kind gave the lowest form, though those anions moved apart again. Also relaxed: the same site from its first guess, 0.04 eV higher (its largest move is P's 0.16 Å); the same site from a starting structure with an anion in the empty site, 1.21 eV higher (its largest move is P's 2.48 Å and its shortest new contact is P–P at 2.33 Å); the same site from a starting structure with an anion in the empty site, 1.23 eV higher (its largest move is P's 2.49 Å, its shortest new contact is P–P at 2.31 Å and its highest filled level lies about 0.3 eV above the valence band); the same site from a starting structure with an anion in the empty site, 1.84 eV higher.", "The remaining notes are on the crystal's structure and ground state.", "The crystal lies 17 meV per atom above another structure of this formula, a measured one (COD 1534314) in space group P-1.", "At its size, the gap in r²SCAN is typically 20 to 40% too narrow, by our tests, and can be under half the real one."]}, "run_times": {"this_property": ["The learned potential PET-OMat, relaxations of a supercell with a vacancy (79 atoms, 1 defect position): 43 s on 16 vCPUs (AMD EPYC).", "r²SCAN relaxation in a fixed cell, 16 runs (12 k-points): from 37 s (79 atoms, 5 steps) to 2.5 min (79 atoms, spin-polarised, 4 steps) on 16 vCPUs, summing to 22 min.", "r²SCAN single point, 24 runs (79 atoms): from 50 s (12 k-points) to 4.6 min (36 k-points, spin-polarised) on 16 vCPUs, summing to 50 min.", "r²SCAN single point, 2 runs (10 atoms): 6 s (96 k-points) and 13 s (288 k-points) on 4 vCPUs (Intel Xeon).", "Together these used 19 vCPU-hours.", "Its runs, timed or not, include those on the perfect crystal, but not any shared ones behind its element's energy."]}}